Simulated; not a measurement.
{"fragment": "CH2C(O)CHNCHO", "formula": "C4H4NO2", "face": "Cu(111)", "about": "Part of a network of reactions for the thermal atomic layer deposition of Cu on itself. The slab was cut from the crystal at rev-vdW-DF2's lattice (a = 3.608 Å), and is 6.2 Å thick, with its lowest 50% of atoms held. In rev-vdW-DF2's tests of this slab with Cl, CO and an adatom, a finer k-mesh than the energies' moved an energy of adsorption by up to 0.02 eV (1.4%), a wider cell (where the site was the same) by 0.03 eV (2.2%), and more held layers by 0.04 eV (3.0%), where the percentages are of those energies' mean size.", "method": "Plane-wave PAW DFT. rev-vdW-DF2 made the structures and vibrations, from starts that learned potentials proposed, and r²SCAN+rVV10, optB88-vdW and RPBE are single points on those structures. optB88-vdW is close kin to rev-vdW-DF2, so their agreement shows little, and RPBE has no dispersion, so it binds large fragments too weakly. A star marks what is adsorbed. Each fragment is alone in its cell on a clean face, where a film that grows is crowded and rough. Energies are electronic, with no zero-point energy unless they say so. The slab is Cu64, with its lowest 32 atoms held, in a cell of 0.90 nm² by 22.5 Å, with a dipole correction. Its k-mesh is 2×2 shifted for structures and 4×4 shifted for energies, which are extrapolated from a Gaussian smearing of 0.2 eV. Each energy had a search for lower electronic states. rev-vdW-DF2's also tested for a magnet, and the other methods have spin only where it found one. Free molecules and solids were relaxed in rev-vdW-DF2 too, in cells and meshes of their own, and each method has one cutoff for them and the slab. Atoms count as bonded within 1.22 times the sum of their covalent radii plus 0.1 Å, and hollows of different stacking aren't told apart. Wavenumbers are with the slab held still, so by the reduced mass the stretch of a bond to one of its atoms is too low, by up to about half where that atom is much the lighter.", "search": "The learned potential PET-MAD relaxed 112 starts, which were made by docking it at random sites. It then tried 96 changes to the lowest. Another learned potential relaxed 144 more starts. DFT relaxed 5 of the proposed structures.", "known_errors": ["Against 9 binding energies of H, O and small molecules on Ru, Rh and Ir, derived from measurements, the mean absolute error was 0.33 eV (29% of the mean size) in rev-vdW-DF2, 0.49 (43%) in r²SCAN+rVV10, 0.33 (29%) in optB88-vdW and 0.29 (25%) in RPBE. In rev-vdW-DF2, all of them were too strong. RPBE's error is mostly that of NH₃ and two alkanes, which it binds too weakly or not at all. In rev-vdW-DF2, 7 differences between them of over 0.2 eV (0.61 on average) were 25% off, and 100% had the right sign. So rev-vdW-DF2 missed our pass mark (0.2 eV and 25%, with differences under 50% off and 85% right in sign). Trends between faces are barely tested. No measured case had a halogen, a precursor or a large ligand, or was on Mo or a compound.", "A random 75 early fragments were searched again, about three times as hard and from another seed. In rev-vdW-DF2 that found a state over 0.1 eV lower (3% of a mean formation energy) in 6 of them, by at most 0.8 eV. The larger ones among them had had about 50 to 65 starts on PET-MAD, where later ones have 112."], "first_starts_that_became_something_else_on_PET-MAD": {"cyclo[C(CH2)CHNCH(O)O]*": 1, "cyclo[C(O)CH2CH(O)NCH]*": 1}, "formation_energy_eV": {"reaction": "4 CH4(g) + 2 H2O(g) + NH3(g) → CH2C(O)CHNCHO* + 9.5 H2(g)", "rev-vdW-DF2": 6.1, "r²SCAN+rVV10": 6.36, "optB88-vdW": 5.91, "RPBE": 8.48, "range": "2.57 eV, 38% of their mean size (0.45 eV without RPBE)", "signs": "agree"}, "in_rev-vdW-DF2": {"bonded": "C to 1 Cu (×2); O to 1 Cu (×2); N to 2 Cu", "bonds_to_the_slab_Å": {"C1–Cu(s)": [2.09], "O5–Cu(s)": [1.97], "C6–Cu(s)": [2.11], "N8–Cu(s)": [2.06, 2.12], "O11–Cu(s)": [2.09]}, "own_bonds_Å": {"C1–C4": 1.46, "C4–O5": 1.3, "C4–C6": 1.45, "C6–N8": 1.43, "N8–C9": 1.34, "C9–O11": 1.25}, "bader_charge_e": -1.21, "bader_charges_e": {"C1": -0.18, "C4": 0.69, "O5": -1.11, "C6": 0.18, "N8": -1.17, "C9": 1.33, "O11": -1.13}, "work_function_eV": {"clean": 5.02, "with_it": 4.61}, "d_band_centre_of_the_bonded_atoms_when_clean_eV": -2.44, "largest_move_of_a_slab_atom_Å": 0.17, "wavenumbers_cm-1": "76 86 95 128 230 253 276 293 322 344 374 481 545 630 681 698 732 882 906 939 980 1064 1159 1255 1309 1331 1344 1405 1503 2932 2984 3030 3064", "poses_and_their_eV_above_it_on_the_structures_mesh": [["C to 1 Cu (×2); O to 1 Cu (×2); N to 2 Cu", 0.0], ["C to 1 Cu (×2); O to 1 Cu (×2); N to 2 Cu", 0.05], ["C to 1 Cu (×3); O to 2 Cu; N to 1 Cu; O to 1 Cu", 0.06], ["C to 1 Cu (×3); O to 1 Cu (×2); N to 1 Cu", 0.06], ["C to 1 Cu (×2); O to 2 Cu; N to 1 Cu; O to 1 Cu", 0.1]], "structure_Å": "C1 0.00 0.00 2.15; H2 -0.02 0.99 2.63; H3 0.80 -0.65 2.52; C4 -1.31 -0.62 2.05; O5 -2.38 0.12 1.93; C6 -1.44 -2.06 1.96; H7 -0.72 -2.69 2.50; N8 -2.71 -2.64 1.64; C9 -3.54 -3.20 2.53; H10 -3.27 -3.14 3.60; O11 -4.60 -3.79 2.20; Cu(s) 0.36 0.53 0.16; Cu(s) -2.36 0.59 0.02; Cu(s) -0.84 -1.72 -0.03; Cu(s) -2.27 -3.90 0.01; Cu(s) -3.58 -1.69 0.02; Cu(s) -4.88 -3.93 0.14"}, "run_times": ["a search for a fragment's poses with the learned potential PET-MAD (75 atoms): 547 s on 16 vCPUs (AMD EPYC).", "relaxations with a learned potential, and not DFT (75 atoms): 31 s on one shared H100.", "rev-vdW-DF2 relaxation of a slab, 6 runs (64 to 75 atoms): 33 to 750 s each on 16 vCPUs (AMD EPYC, Intel Xeon).", "rev-vdW-DF2 single point on a slab, with a search for lower electronic states, 4 runs (64 to 75 atoms): 61 to 663 s each on 16 vCPUs (AMD EPYC, Intel Xeon).", "r²SCAN+rVV10 single point on a slab, with a search for lower electronic states, 2 runs (64 to 75 atoms): 156 to 207 s each on 16 vCPUs (AMD EPYC).", "optB88-vdW single point on a slab, with a search for lower electronic states, 2 runs (64 to 75 atoms): 51 to 74 s each on 16 vCPUs (AMD EPYC).", "RPBE single point on a slab, with a search for lower electronic states, 2 runs (64 to 75 atoms): 42 to 89 s each on 16 vCPUs (AMD EPYC).", "rev-vdW-DF2 force constants of an adsorbate by finite differences in the DFT code, 2 runs (75 atoms): 420 to 534 s each on 16 vCPUs (AMD EPYC)."]}